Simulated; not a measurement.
{"formula": "NaAgC2", "space_group": "P4/mmm", "property": "effective masses", "method": {"name": "r²SCAN without spin–orbit coupling or phonons, as the bare bands' conductivity masses, averaged over each edge's carriers at 300 K", "program": "The DFT code and BoltzTraP2 26.3.1", "known_error": "In our tests against HSE06 with spin–orbit coupling, r²SCAN's mean masses were 8% off for the electrons of 12 semiconductors and 13% off for the holes of nine, which were mostly too light."}, "notes": ["A carrier's mass is the harmonic mean over directions.", "The distance to the next band is the least at one k-point, among the states within 0.1 eV of the edge.", "The remaining notes are on the crystal's structure and ground state.", "In an intermetallic compound, boride, carbide or silicide of a transition metal, the gap in r²SCAN can be too wide as well as too narrow."], "structure": {"cell": {"a": 3.72, "c": 5.311}, "sites": [["Na", "1a", 0, 0, 0], ["Ag", "1d", 0.5, 0.5, 0.5], ["C", "2h", 0.5, 0.5, 0.1166]], "relaxed_in": "r²SCAN", "starting_structure": "a calculated one from the Materials Cloud three-dimensional crystals database, as copied in the data set Massive Atomic Diversity"}, "values": {"electron_mass_mₑ": 0.37, "electron_masses_by_direction_mₑ": {"in the ab plane": 0.45, "along c": 0.27}, "electron_density_of_states_mass_mₑ": 0.69, "effective_density_of_conduction_states_at_300_K_per_cm3": 1.4e+19, "conduction_bottom_at": "R", "distance_to_the_next_conduction_band_eV": 3.98, "hole_mass_mₑ": 0.93, "hole_masses_by_direction_mₑ": {"in the ab plane": 0.82, "along c": 1.2}, "hole_density_of_states_mass_mₑ": 0.93, "effective_density_of_valence_states_at_300_K_per_cm3": 2.3e+19, "valence_top_at": "M", "distance_to_the_next_valence_band_eV": 2.47}, "ground_state": {"method": "r²SCAN", "program": "dft", "energy_above_hull_meV_per_atom": 396, "magnetic_order": "none"}, "run_times": {"this_property": ["r²SCAN single point with band energies, 6 runs (4 atoms, 108 k-points): from 4 s (bands at 84 k-points) to 9 s (bands at 320 k-points) on 4 vCPUs, summing to 39 s.", "BoltzTraP2, band interpolation and Boltzmann transport (4 atoms, 2 bands, 471 irreducible k-points): 29 s on 4 vCPUs (AMD EPYC).", "Together these used 4.5 vCPU-minutes."]}}